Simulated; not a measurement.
{"material": "amorphous Si₆₇N₂₃H₁₀ at 2.348 g/cm³", "nominal_atomic_percent": {"H": 10.0, "N": 23.0, "Si": 67.0}, "how_its_cells_were_made": "Learned potentials (NEPs) cooled 6 melts of about 109 atoms (starting temperature 3100 to 3500 K) at 6.8 to 29 K/ps, at the stated density. Of several coolings of each, the amorphous one of lowest energy was annealed by the learned potential PET-MAD. The amorphous ones were 6 from NEP89. VASP, in r²SCAN+rVV10 without spin, then relaxed each glass's atoms at 0 K. Springs hindered gas molecules from forming while it was hot. The density is an input. So fast a quench leaves far more dangling bonds than a real film has, and the composition may really crystallise or unmix.", "cell": "Number 6 of 6. One cell's values scatter about the glass's.", "atoms_in_the_cell": {"H": 11, "N": 25, "Si": 73}, "structure": {"method": "A learned potential's quench, last relaxed in r²SCAN+rVV10 by our DFT code.", "cubic_cell_side_angstrom": 11.948, "positions_angstrom": {"H": [[10.23, 8.32, 11.18], [3.21, 4.26, 5.16], [1.51, 5.49, 1.03], [2.84, 7.08, 0.14], [5.74, 6.76, 11.63], [4.37, 6.75, 1.76], [5.91, 8.21, 1.53], [7.31, 4.82, 4.29], [7.37, 8.69, 11.56], [11.44, 6.75, 0.46], [2.87, 8.02, 2.36]], "N": [[11.45, 5.39, 2.73], [6.8, 2.43, 0.91], [11.7, 1.48, 11.71], [4.94, 5.95, 4.29], [11.36, 4.03, 0.31], [11.86, 2.55, 2.5], [9.39, 7.0, 2.04], [3.73, 3.64, 2.87], [9.12, 2.33, 11.47], [11.47, 10.1, 4.34], [7.41, 7.45, 4.11], [4.7, 4.56, 0.45], [11.56, 0.97, 4.91], [4.5, 2.16, 0.05], [2.12, 1.93, 4.49], [10.88, 3.48, 9.55], [6.13, 5.59, 7.01], [1.96, 5.93, 3.74], [6.81, 5.8, 1.92], [0.02, 3.8, 4.93], [1.97, 11.25, 5.38], [2.09, 8.52, 4.78], [1.99, 3.02, 0.67], [9.13, 4.07, 1.78], [0.24, 8.12, 2.59]], "Si": [[9.27, 9.4, 8.76], [6.66, 9.26, 0.8], [10.07, 11.07, 1.54], [1.26, 10.85, 11.29], [11.07, 11.8, 11.4], [1.59, 9.68, 7.98], [9.83, 1.47, 5.09], [1.08, 4.42, 0.09], [4.89, 6.42, 6.02], [2.48, 7.09, 10.64], [8.79, 8.1, 3.26], [7.78, 7.59, 9.28], [11.41, 6.93, 5.84], [3.47, 5.05, 3.92], [10.77, 2.84, 11.14], [4.48, 1.93, 6.41], [0.47, 2.3, 4.15], [0.79, 1.78, 1.15], [3.62, 10.97, 8.38], [9.11, 0.98, 2.83], [2.9, 6.23, 7.2], [9.84, 11.67, 9.32], [8.29, 1.76, 9.99], [5.1, 10.35, 10.04], [10.86, 8.06, 9.83], [3.61, 3.38, 1.13], [10.63, 3.56, 6.11], [5.65, 8.48, 8.8], [1.03, 1.12, 7.96], [3.89, 3.18, 8.37], [3.68, 10.81, 2.53], [8.46, 5.68, 1.3], [5.88, 0.26, 7.32], [10.65, 5.44, 9.49], [5.62, 1.11, 1.03], [9.93, 5.59, 7.13], [5.38, 6.07, 0.94], [3.06, 9.96, 4.81], [0.32, 5.37, 4.25], [8.5, 2.55, 1.15], [5.01, 0.63, 3.19], [8.1, 10.1, 2.32], [11.14, 6.88, 1.9], [7.2, 11.79, 3.69], [5.49, 4.87, 8.5], [2.39, 0.93, 5.95], [10.9, 3.97, 1.96], [1.13, 8.86, 10.09], [2.3, 0.42, 9.78], [10.39, 8.82, 4.89], [0.15, 11.32, 5.39], [3.76, 2.4, 4.13], [1.57, 11.4, 1.65], [11.68, 11.17, 7.7], [1.11, 5.35, 9.97], [5.06, 8.82, 6.35], [6.6, 5.97, 3.66], [8.89, 9.72, 6.42], [11.75, 3.04, 8.1], [1.54, 7.94, 6.38], [1.85, 4.3, 8.04], [7.17, 3.99, 9.88], [5.85, 3.4, 11.76], [4.17, 6.74, 9.15], [1.81, 7.64, 3.32], [11.85, 9.91, 2.64], [7.98, 11.84, 5.92], [8.55, 5.77, 10.74], [4.17, 1.66, 10.23], [7.23, 8.23, 5.7], [6.21, 0.49, 9.68], [7.68, 6.5, 7.2], [5.01, 10.8, 0.42]]}}, "density": {"method": "It's an input.", "g_per_cm3": 2.35}, "pressure": {"method": "The static pressure at that density, in r²SCAN+rVV10 by our DFT code.", "known_error": "It was within 1.5 GPa of VASP's in 19 films. It depends on the quench, and isn't a prediction of a deposited film's stress.", "gpa": -2.4}, "thermal_conductivity": {"method": "Calculated by the harmonic theory of Allen and Feldman, in r²SCAN+rVV10 without spin, by our plane-wave PAW DFT code. That relaxed the cell's atoms again at its volume, to 0.003 eV/Å, and found its force constants by perturbation theory, at 500 eV and the k-point (¼, ¼, ¼). They were interpolated to 4×4×4 wavevectors, with the long-ranged forces of the Born charges. A mode's diffusivity sums its couplings to the others by the heat flux, and we gave that sum's delta function a Gaussian's standard deviation of 1.3 meV, which is four spacings of the lower half of the modes. The modes have Bose–Einstein statistics, and the structure is frozen at every temperature. Anharmonicity, the long free paths of sound waves, any electrons' heat and a film's interfaces are left out.", "known_error": "It failed its check, and can read far too low. For 17 films of silicon nitride, silicon and carbon at room temperature, it gave a median 0.7 of the measured value, and 0.4 to 1.0 for eight in ten. It told them apart no better than one constant does. Hydrogenated silicon came out at a third of the measured value, and a bulk diamond-like carbon at under a tenth. Three carbon films read 0.8 to 1.5 at room temperature, and 0.4 to 0.9 at 100 K.", "cautions": ["Some of these results are doubtful; see the notes after them."], "at_300_k_w_per_m_k": 0.757, "along_x_y_and_z_at_300_k_w_per_m_k": [0.823, 0.758, 0.691], "by_temperature_w_per_m_k": {"100 K": 0.411, "150 K": 0.564, "200 K": 0.658, "250 K": 0.718, "300 K": 0.757, "400 K": 0.804, "500 K": 0.83, "600 K": 0.845}, "notes_on_the_results": {"cautions": ["In this cell, halving or doubling the Gaussian changes the value at 100 K by 18%."]}}, "dielectric_response": {"method": "Perturbation theory in r²SCAN+rVV10 by our DFT code, on a shifted 2×2×2 mesh, with the ions' part from the harmonic modes at Γ. One soft mode can dominate that part in a cell.", "known_error": "These weren't checked against measurements, and defect levels in a quenched cell's gap can inflate them. In 16 cells the electronic constant was a median 7% above that of a method in VASP, and the static one 11%.", "electronic_dielectric_constant": 11.5, "static_dielectric_constant": 14.4, "mean_born_charges_e": {"H": -0.58, "N": -3.23, "Si": 1.19}}, "run_times": ["r²SCAN+rVV10 relaxation, perturbation theory with a field and Allen–Feldman sums in our DFT code (109 atoms): 899 s on 16 vCPUs (AMD EPYC)."]}